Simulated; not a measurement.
{"formula": "Sr3(BO3)P", "space_group": "P6_3/mmc", "property": "point defect", "of": {"defect": "P on B's site"}, "method": {"name": "HSE06 supercell at one k-point, with the atoms held where r²SCAN left them after a search in PBEsol, and corrected for its size", "program": "VASP 6.6.1, with our DFT code for the band gap and the permittivities, and pydefect 0.10.1 for the correction", "known_error": "This sort of defect wasn't checked systematically, but donors' levels deeper than 0.1 eV were 0.3 eV from measured ones on average, and anion vacancies' 0.5 eV."}, "notes": ["Charges from +2 to 0 were calculated, in a supercell of 64 atoms whose images lie 10.5 Å apart. There, at one mean-value k-point, away from Γ, VASP relaxed ten defect structures with PBEsol, and then, with r²SCAN, the best at each charge that the defect held. A relaxation stops, often at its first step in the second functional, once it is predicted to gain under 4 meV more in the first or 8 meV in the second, and that gain is counted. One that runs out of steps may have up to 50 meV left. The size correction (after Kumagai and Oba) uses a static permittivity of 10.5 to 12.6 by axis.", "Only the nearest neighbours are listed, so longer bonds may be left out.", "The remaining notes are on the crystal's structure and ground state.", "The gap in r²SCAN is typically 20 to 30% too narrow, by our tests."], "caution": "Some of these results are doubtful; see the notes after them.", "values": {"host_band_gap_eV": 2.91, "stable_charges": [1, 0], "further_charges_may_be_stable": true, "transition_levels": [{"charges": "+1/0", "above_valence_band_eV": 0.12, "below_conduction_band_eV": 2.79}]}, "structure": {"cell": {"a": 5.262, "c": 12.742}, "sites": [["Sr", "2b", 0, 0, 0.25], ["Sr", "4f", "1/3", "2/3", 0.6009], ["B", "2c", "1/3", "2/3", 0.25], ["P", "2a", 0, 0, 0], ["O", "6h", 0.4845, 0.969, 0.25]], "relaxed_in": "r²SCAN", "starting_structure": "a measured one from the Crystallography Open Database"}, "ground_state": {"method": "r²SCAN", "program": "our DFT code", "energy_above_hull_meV_per_atom": 0, "magnetic_order": "none"}, "notes_on_the_results": {"notes": ["VASP then ran HSE06 on three of the defect's structures and on the perfect cell, with the atoms held. Those are the states that were stable in r²SCAN or might become so, and the hybrid hasn't tested any other charge. The valence-band top is the perfect cell's highest level, moved by r²SCAN's step from its k-point to the true top, and the gap of 2.9 eV is HSE06's by our DFT code.", "As the Fermi level rises through the gap, the defect's charge goes from +1 to 0. (+1/0) lies 0.12 eV above the valence-band top and 2.79 eV below the conduction-band bottom. No negative state was found to be stable in the gap.", "Counting from the valence-band top, the study from r²SCAN's energies, in the same gap, has (+1/0) at 0.26 eV.", "At a charge of +1, with one unpaired electron and 62% of the atoms' spin on three P, it has 3 O at 1.56 Å, where B had 3 O at 1.38 Å, and lies 0.7 Å off the site. At a charge of 0, it has 3 O at 1.59 Å, where B had 3 O at 1.38 Å, and lies 0.8 Å off the site.", "No run was made at a negative charge, since the search stops where PBEsol shows no level of the defect's own for more electrons, so such a state isn't ruled out.", "In the study in r²SCAN, the last hole at a charge of +1 is bound hardly more deeply, if at all, than one that traps itself in the perfect crystal, which gains 0.20 eV with its self-interaction avoided. So it may belong or pass to the host, and that charge may not be stable. HSE06 often makes so wide a gap too narrow, by a few tenths of an eV or, in the widest, by over 2 eV, so levels may lie further from one edge or both than is given, and one just inside the true gap may be missed."]}, "run_times": {"this_property": ["Our DFT code, r²SCAN single point (16 atoms, 50 k-points): 11 s on 4 vCPUs (AMD EPYC).", "Our DFT code, HSE06 single point with band energies (16 atoms, 50 k-points, bands at 2 k-points): 55 s on 16 vCPUs (AMD EPYC).", "Our DFT code, r²SCAN single point with band energies (16 atoms, 108 k-points, bands at 4 k-points): 12 s on 4 vCPUs (AMD EPYC).", "Our DFT code, r²SCAN DFPT Γ-point phonons, permittivity and Born charges with their ground state (16 atoms, 75 k-points, further k-points of its own for the field's response): 39 s on 16 vCPUs (AMD EPYC).", "pydefect, finite-size charge corrections, 10 runs: 2 to 4 s each on 4 vCPUs, summing to 27 s.", "Its runs, timed or not, include those on the perfect crystal, and the semilocal search for the defect's structures."]}}